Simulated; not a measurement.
{"formula": "Nb5Pd2", "space_group": "I4/mmm", "property": "orbital make-up of the electronic states", "method": {"name": "r²SCAN, with Löwdin's projections of the states", "program": "our DFT code", "known_error": "In our tests on 61 crystals, our DFT code and VASP agreed within 0.05 eV on a centre and 1 point on a share nine times in ten, but another choice of orbitals often changes a share by 10 to 60% of itself, and typically moves a centre by 0.1 eV, or by 0.3 for an early metal's d and 0.7 for a metal's p."}, "notes": ["Our DFT code projects the states on free atoms' orbitals, made orthogonal by Löwdin's method, and our own script averages over energy, so counts and shares are approximate.", "A shell's centre is the mean energy of the middle 80% of its filled states, over all its element's atoms, and its marks are the means around their 10% and 90% points. Its count includes its share of the bonds, so a formally empty shell has one too.", "Energies are from the Fermi level, and states are counted down to −12 eV, or −17 for Nb 4d. A shell may have gaps between its marks, so its centre is a mean and needn't be a level. Weight in a distant band can pull a mark far out, and the centre too.", "Densities of states are of both spins, and are converged to about 5%, except beside narrow peaks and in dips. Those at the Fermi level are averaged over about 0.1 eV, so beside a steep edge they take in its tail.", "The rest of the states lies in shells that aren't named, such as most elements' outer s, or in no orbital, as between the atoms. Most metals' empty p shells aren't projected on, so their neighbours' counts and shares take in part of that weight."], "values": {"filled_shells": {"Nb 4d": {"electrons_per_atom": 4.2, "centre_eV": -1.91, "lower_mark_eV": -4.0, "upper_mark_eV": -0.4}, "Pd 4d": {"electrons_per_atom": 9.2, "centre_eV": -3.54, "lower_mark_eV": -4.9, "upper_mark_eV": -1.7}}, "states_at_the_fermi_level_per_eV_per_atom": 0.88, "mean_states_per_eV_per_atom_in_ranges_from_the_fermi_level": {"−1.5 to 0 eV": 1.1, "−0.3 to 0 eV": 0.92, "0 to 0.3 eV": 0.79, "0 to 1.5 eV": 0.65}, "shares_at_the_fermi_level_percent": {"Nb 4d": 77, "Pd 4d": 7, "the rest": 16}, "states_at_the_fermi_level_per_eV_per_atom_of_its_element": {"Nb 4d": 0.95, "Pd 4d": 0.22}}, "structure": {"cell": {"a": 3.3, "c": 22.053}, "sites": [["Nb", "2a", 0, 0, 0], ["Nb", "4e", 0, 0, 0.1502], ["Nb", "4e", 0, 0, 0.4256], ["Pd", "4e", 0, 0, 0.2862]], "relaxed_in": "r²SCAN", "starting_structure": "a calculated one from the Alexandria database"}, "ground_state": {"method": "r²SCAN", "program": "our DFT code", "energy_above_hull_meV_per_atom": 20, "magnetic_order": "none"}, "notes_on_the_results": {"notes": ["Within 1.5 eV of the Fermi level the density of states, per eV and atom and averaged over about 0.1 eV, is highest (1.50) at −1.15 eV. Within 1.5 eV of the Fermi level it is lowest (0.31) at +0.90 eV."]}, "run_times": {"this_property": ["Our DFT code, r²SCAN single point with density of states (7 atoms, 11×11×11 k-mesh, 20×20×20 k-mesh for the density of states): 25 s on 16 vCPUs (AMD EPYC)."]}}